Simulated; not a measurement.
{"formula": "Ag4Sb3Te8", "space_group": "C2/m", "property": "Mössbauer parameters", "of": {"nucleus": "121Sb"}, "method": {"name": "r²SCAN+rVV10", "program": "dft", "known_error": "In our tests its isomer shifts missed 16 measured ones by 0.5 mm/s on average, and its quadrupole couplings missed 83 measured ones of various elements, three of them Sb's, by 10% in the median."}, "notes": ["The parameters are for atoms at rest. Velocities are for the γ ray of 37.13 keV. The coupling is eQVzz, for the ground level's tabulated quadrupole moment Q of −543 mb (Stone, IAEA, INDC(NDS)-0833, 2021). A site's number counts its element's sites in the structure's order.", "The isomer shift is against InSb, from the density at the nucleus by a straight line that is fitted to the measured shifts of 16 sites. In our tests that line put InSb itself at +0.47 mm/s, and not at zero. How well it ranks similar crystals hasn't been tested.", "Spin–orbit coupling is left out, which can move the gradients at and beside Sb and Te. In our tests it moved some heavy elements' by next to nothing, and Bi's in Bi₂Se₃ by over half."], "caution": "Some of these results are doubtful; see the notes after them.", "structure": {"cell": {"a": 11.889, "b": 11.808, "c": 8.459, "beta": 134.47}, "sites": [["Ag", "2a", 0, 0, 0], ["Ag", "2c", 0, 0, 0.5], ["Ag", "4e", 0.25, 0.25, 0], ["Sb", "2d", 0, 0.5, 0.5], ["Sb", "4f", 0.25, 0.25, 0.5], ["Te", "4g", 0, 0.2324, 0], ["Te", "4h", 0, 0.2438, 0.5], ["Te", "4i", 0.227, 0, 0.9935], ["Te", "4i", 0.2961, 0, 0.5981]], "relaxed_in": "r²SCAN+rVV10", "starting_structure": "a calculated one from the Alexandria database"}, "values": {"sites": {"Sb1": {"isomer_shift_mm_per_s": -5.13, "quadrupole_coupling_mm_per_s": 1.04, "Vzz_1e21_V_per_m2": -2.38, "asymmetry": 0.09, "Vzz_axis": "at 90° to its shortest bond (to Te)"}, "Sb2": {"isomer_shift_mm_per_s": -4.33, "quadrupole_coupling_mm_per_s": null}}, "mean_isomer_shift_mm_per_s": -4.6}, "ground_state": {"method": "r²SCAN+rVV10", "program": "dft", "energy_above_hull_meV_per_atom": 69, "magnetic_order": "none"}, "notes_on_the_results": {"notes": ["At Sb1, a coarser mesh of k-points changes the quadrupole coupling by 0.06 mm/s.", "At Sb2 the quadrupole coupling comes out as 0.92 mm/s in size. That isn't given as a value, since a coarser mesh of k-points changes it by 0.70 mm/s.", "By Löwdin's projections, Sb1's valence shell holds 1.89 s and 2.78 p electrons, of which the p orbital along the axis of Vzz holds 0.95 electrons, and the two across it 0.91 each on average. These counts move charge from anions to cations, so they compare only between sites with like neighbours, and to about 0.03 electron. In our tests an imbalance of under 0.2 electron followed the gradient poorly. In a few test crystals an s electron was worth about −19 mm/s of shift, and a p electron +1."]}, "run_times": {"this_property": ["r²SCAN+rVV10 single point with electric field gradients, 2 runs (15 atoms): 38 s (200 k-points) and 73 s (8×8×8 k-mesh) on 16 vCPUs (Intel Xeon).", "r²SCAN+rVV10 single point (15 atoms, 200 k-points): 52 s on 16 vCPUs (Intel Xeon).", "Together these used 43 vCPU-minutes."]}}